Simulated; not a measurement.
{"material": "amorphous Si₀.₆Zn₀.₄O₁.₆ on 4H-SiC", "family": "amorphous insulators on GaN and silicon carbide", "design": {"channel": "4H-SiC", "host": "Si", "guest": "Zn", "share": 0.4, "nitrogen": 0}, "what": "one cell of amorphous Si₀.₆Zn₀.₄O₁.₆", "formula": "Zn19O75Si28", "method": "Quenched from the melt with the learned potential PET-MAD, which also gave the vibrations, and relaxed with its cell in r²SCAN (our DFT code). The gap with vibrations is from one snapshot, so its difference from the gap at rest is noisy. A gap is at Γ. It passes over one filled level for every 20 anions, and up to as many empty ones that are spread over fewer than ten atoms. The optical permittivity is from r²SCAN in VASP.", "check_against_measurements": {"summary": "Barriers for holes were compared with 18 photoemission values from three groups, mostly of simple oxides on GaN. A change of insulator within one group's values was 0.63 eV off, against 1.03 eV for predicting no change, but among the metal oxides alone it was hardly better than predicting no change. Barriers for electrons failed the same check (1.6 eV off, no better than no change), and oxynitrides, the interface's own dipole and the other properties are unchecked.", "properties": {"barrier for holes": {"bar": "missed, with an error in a change of 0.63 eV, where 0.5 was allowed and predicting no change gives 1.03", "least_change_taken_as_resolved": "0.65 eV"}}, "failed": {"barrier for electrons": "an error in a change of 1.63 eV, against a bar of 0.50 and 1.60 for predicting no change"}}, "known_limit": "Against 12 measured cases on GaN and SiC, ten of this method's conduction edges were within about 0.8 eV, as often high as low. MgO's was about 3 eV too low, and that of an oxide of Al and Ti 1.5 eV too high. So a change in the barrier for electrons between insulators was no better than predicting none.", "caveats": ["By our own rule, a cell is partly crystallised if its cations' strongest Bragg peak is over half a perfect crystal's. Glassy ones have 0.15 to 0.4 of it, and some lie between.", "The hybrid's gaps of these glasses can miss those of real films by about 2 eV either way. Silica's is 9.9 eV against a measured 8.9 (Afanas'ev and Stesmans, 2000), and MgO's barriers on GaN are 2.3 eV for holes and 0.1 for electrons, against a measured 1.2 and 2.8 (Supardan and colleagues, 2019)."], "quench_ps": 13.8, "partly_crystallised": false, "density_g_cm3": 3.075, "optical_permittivity_zz": 2.468, "gap_ev": {"r2scan": 3.664, "hse06": 4.968, "dielectric_dependent_pbe0": 7.325, "dielectric_dependent_pbe0_with_vibrations": 7.092}, "cations": {"Si": {"anions_around": 4.0, "median_bond_angstrom": 1.623}, "Zn": {"anions_around": 3.789, "median_bond_angstrom": 1.954}}, "largest_force_left_ev_angstrom": 0.046, "structure_from_learned_potential": {"lattice_angstrom": [[12.201, 0.0, 0.0], [0.0, 12.201, 0.0], [0.0, 0.0, 12.201]], "sites_fractional": [["Si", 0.1666, 0.3264, 0.7553], ["O", 0.7633, 0.016, 0.4389], ["O", 0.5057, 0.5329, 0.5265], ["O", 0.1651, 0.6654, 0.7885], ["Zn", 0.2889, 0.7384, 0.8751], ["Si", 0.2866, 0.5123, 0.3231], ["O", 0.9987, 0.011, 0.7545], ["Zn", 0.8799, 0.9228, 0.3921], ["Zn", 0.5468, 0.5877, 0.1816], ["Si", 0.3747, 0.5404, 0.5471], ["Zn", 0.213, 0.5857, 0.0791], ["O", 0.4104, 0.6391, 0.8544], ["O", 0.7902, 0.3208, 0.629], ["O", 0.3998, 0.991, 0.262], ["O", 0.2041, 0.9337, 0.1753], ["Si", 0.7601, 0.5629, 0.0024], ["Si", 0.7167, 0.0123, 0.5629], ["O", 0.1453, 0.225, 0.3029], ["Si", 0.5835, 0.4036, 0.0081], ["Zn", 0.2241, 0.7349, 0.4255], ["O", 0.8129, 0.9663, 0.6435], ["Zn", 0.0252, 0.7072, 0.8393], ["O", 0.3306, 0.9988, 0.6029], ["O", 0.3199, 0.8013, 0.309], ["O", 0.9789, 0.0227, 0.3166], ["O", 0.5932, 0.0865, 0.2799], ["O", 0.9643, 0.5773, 0.3315], ["O", 0.987, 0.1797, 0.1618], ["O", 0.5311, 0.3937, 0.8803], ["O", 0.1847, 0.2954, 0.8828], ["O", 0.4183, 0.2074, 0.285], ["O", 0.0501, 0.2798, 0.7087], ["O", 0.5042, 0.4947, 0.0603], ["Zn", 0.1013, 0.1013, 0.3775], ["O", 0.8842, 0.7161, 0.7749], ["O", 0.3172, 0.5891, 0.4332], ["O", 0.5352, 0.3429, 0.4181], ["O", 0.9218, 0.4239, 0.5201], ["O", 0.0989, 0.7458, 0.3377], ["Si", 0.5804, 0.8141, 0.5954], ["Zn", 0.7143, 0.6336, 0.5531], ["O", 0.8081, 0.9537, 0.8576], ["O", 0.6328, 0.7431, 0.4987], ["Zn", 0.7539, 0.8014, 0.8354], ["Si", 0.0731, 0.2705, 0.2038], ["Si", 0.0489, 0.5015, 0.2527], ["O", 0.2312, 0.9845, 0.3883], ["Si", 0.7397, 0.2133, 0.6901], ["Si", 0.47, 0.0976, 0.2334], ["Zn", 0.3625, 0.7342, 0.1704], ["O", 0.3173, 0.6087, 0.6448], ["O", 0.6165, 0.7902, 0.9329], ["O", 0.7461, 0.5865, 0.8719], ["O", 0.446, 0.8062, 0.5978], ["Si", 0.1893, 0.5824, 0.6869], ["O", 0.3432, 0.2657, 0.0299], ["O", 0.4681, 0.1018, 0.0987], ["Si", 0.801, 0.3703, 0.4994], ["Si", 0.6271, 0.7678, 0.0624], ["O", 0.046, 0.7348, 0.9976], ["O", 0.3209, 0.5761, 0.2139], ["O", 0.6836, 0.137, 0.5982], ["O", 0.606, 0.9432, 0.5762], ["Si", 0.3579, 0.2936, 0.611], ["Si", 0.4159, 0.293, 0.3842], ["O", 0.9517, 0.9744, 0.1011], ["Si", 0.2319, 0.3331, 0.0023], ["Si", 0.226, 0.9779, 0.5221], ["O", 0.5623, 0.2838, 0.0599], ["O", 0.4791, 0.1848, 0.8883], ["O", 0.1818, 0.4559, 0.7337], ["O", 0.5743, 0.5351, 0.3183], ["Zn", 0.0633, 0.1234, 0.6749], ["O", 0.0779, 0.5651, 0.145], ["Zn", 0.6779, 0.9875, 0.2003], ["O", 0.6282, 0.7744, 0.715], ["Si", 0.8683, 0.0161, 0.7572], ["Si", 0.5785, 0.4696, 0.428], ["O", 0.1236, 0.0601, 0.5409], ["Zn", 0.0206, 0.5364, 0.4819], ["Zn", 0.8396, 0.9252, 0.0124], ["O", 0.1127, 0.6005, 0.5817], ["O", 0.2538, 0.2538, 0.6823], ["Si", 0.5282, 0.2789, 0.8073], ["O", 0.6834, 0.6429, 0.0798], ["Si", 0.4602, 0.2065, 0.0194], ["Si", 0.9743, 0.7166, 0.3141], ["O", 0.6535, 0.2531, 0.7805], ["Si", 0.93, 0.7022, 0.0596], ["O", 0.1463, 0.3114, 0.0988], ["Si", 0.8391, 0.5888, 0.7713], ["O", 0.5159, 0.7411, 0.1328], ["O", 0.6945, 0.8708, 0.1126], ["O", 0.8853, 0.5749, 0.0441], ["O", 0.9389, 0.74, 0.1868], ["Si", 0.3392, 0.8682, 0.6463], ["O", 0.3725, 0.2294, 0.4952], ["O", 0.3189, 0.8526, 0.7718], ["Zn", 0.3999, 0.5197, 0.9422], ["O", 0.7102, 0.4392, 0.0195], ["O", 0.2632, 0.4621, 0.9914], ["O", 0.7912, 0.2783, 0.4106], ["O", 0.2312, 0.8419, 0.5544], ["Zn", 0.5293, 0.7208, 0.8213], ["O", 0.3342, 0.4168, 0.5691], ["O", 0.345, 0.3959, 0.3407], ["O", 0.155, 0.4937, 0.3377], ["Si", 0.2854, 0.9254, 0.2768], ["O", 0.8013, 0.0841, 0.2156], ["O", 0.8881, 0.7728, 0.3958], ["Si", 0.9324, 0.0634, 0.1949], ["O", 0.7817, 0.5584, 0.6587], ["O", 0.8356, 0.1482, 0.753], ["O", 0.4619, 0.2921, 0.6941], ["Zn", 0.9392, 0.3959, 0.6833], ["O", 0.0021, 0.3794, 0.2402], ["Zn", 0.7363, 0.1531, 0.3469], ["Zn", 0.1399, 0.8277, 0.0881], ["O", 0.9391, 0.505, 0.7917], ["O", 0.2673, 0.731, 0.0381], ["O", 0.8397, 0.7699, 0.991], ["O", 0.7041, 0.4648, 0.4785]]}, "structure_after_r2scan": {"lattice_angstrom": [[12.313, 0.02, -0.042], [0.02, 12.374, -0.207], [-0.042, -0.207, 11.447]], "sites_fractional": [["Si", 0.1688, 0.3286, 0.7502], ["O", 0.7574, 0.9711, 0.4269], ["O", 0.5064, 0.5375, 0.5359], ["O", 0.1621, 0.6668, 0.7972], ["Zn", 0.2853, 0.7351, 0.8881], ["Si", 0.2891, 0.5155, 0.3079], ["O", 0.9916, 0.0053, 0.7779], ["Zn", 0.9057, 0.9161, 0.4128], ["Zn", 0.553, 0.5879, 0.1909], ["Si", 0.3759, 0.5439, 0.5466], ["Zn", 0.1838, 0.6027, 0.0771], ["O", 0.4115, 0.6428, 0.8892], ["O", 0.7983, 0.3062, 0.6321], ["O", 0.4094, 0.9966, 0.2629], ["O", 0.2057, 0.9547, 0.1831], ["Si", 0.7487, 0.5643, 0.9724], ["Si", 0.7163, 0.9982, 0.5594], ["O", 0.1452, 0.2297, 0.3258], ["Si", 0.581, 0.3985, 0.9964], ["Zn", 0.2217, 0.7354, 0.4212], ["O", 0.8157, 0.9589, 0.6444], ["Zn", 0.0236, 0.7169, 0.8416], ["O", 0.3367, 0.9946, 0.629], ["O", 0.3187, 0.8144, 0.315], ["O", 0.9884, 0.0216, 0.3395], ["O", 0.6037, 0.0817, 0.2681], ["O", 0.9683, 0.5731, 0.3487], ["O", 0.9955, 0.1661, 0.1719], ["O", 0.5217, 0.3915, 0.8656], ["O", 0.1944, 0.2943, 0.8814], ["O", 0.4387, 0.2133, 0.2566], ["O", 0.0509, 0.2754, 0.7148], ["O", 0.5078, 0.4794, 0.0752], ["Zn", 0.1126, 0.1064, 0.4002], ["O", 0.8859, 0.7312, 0.7721], ["O", 0.3225, 0.5935, 0.4259], ["O", 0.5323, 0.3535, 0.4092], ["O", 0.9229, 0.4069, 0.5137], ["O", 0.0944, 0.7507, 0.3264], ["Si", 0.5795, 0.8126, 0.5863], ["Zn", 0.7682, 0.6992, 0.4964], ["O", 0.7967, 0.9569, 0.876], ["O", 0.6368, 0.7608, 0.4729], ["Zn", 0.7415, 0.8065, 0.8405], ["Si", 0.0751, 0.2649, 0.2159], ["Si", 0.0461, 0.4931, 0.2599], ["O", 0.2452, 0.9982, 0.4057], ["Si", 0.741, 0.2029, 0.6885], ["Si", 0.4813, 0.0942, 0.2178], ["Zn", 0.3579, 0.7411, 0.1666], ["O", 0.314, 0.6078, 0.6525], ["O", 0.6038, 0.8083, 0.9401], ["O", 0.7421, 0.5913, 0.8326], ["O", 0.4467, 0.8042, 0.5753], ["Si", 0.185, 0.5827, 0.6871], ["O", 0.3513, 0.2751, 0.0365], ["O", 0.4709, 0.0945, 0.0754], ["Si", 0.8021, 0.3567, 0.4951], ["Si", 0.6199, 0.7678, 0.0707], ["O", 0.0319, 0.734, 0.0096], ["O", 0.316, 0.5875, 0.1988], ["O", 0.6981, 0.1269, 0.5806], ["O", 0.6028, 0.9433, 0.5887], ["Si", 0.3535, 0.2995, 0.5888], ["Si", 0.4202, 0.3021, 0.3583], ["O", 0.9758, 0.9507, 0.1118], ["Si", 0.236, 0.3347, 0.011], ["Si", 0.2306, 0.9789, 0.5442], ["O", 0.5699, 0.2764, 0.0427], ["O", 0.4619, 0.1865, 0.866], ["O", 0.1733, 0.4571, 0.7306], ["O", 0.6062, 0.5432, 0.3297], ["Zn", 0.0539, 0.1203, 0.7051], ["O", 0.0558, 0.5563, 0.1433], ["Zn", 0.6861, 0.9469, 0.2763], ["O", 0.6207, 0.767, 0.7105], ["Si", 0.8622, 0.0113, 0.7725], ["Si", 0.5869, 0.4721, 0.4391], ["O", 0.1254, 0.0536, 0.5683], ["Zn", 0.9739, 0.5527, 0.5283], ["Zn", 0.8247, 0.9273, 0.0459], ["O", 0.1107, 0.6058, 0.5754], ["O", 0.2524, 0.2614, 0.665], ["Si", 0.5206, 0.2767, 0.7891], ["O", 0.6708, 0.6407, 0.0578], ["Si", 0.4598, 0.2059, 0.0076], ["Si", 0.9738, 0.7046, 0.321], ["O", 0.6452, 0.2421, 0.7724], ["Si", 0.9131, 0.7002, 0.0598], ["O", 0.15, 0.2995, 0.1066], ["Si", 0.846, 0.6077, 0.741], ["O", 0.5122, 0.7348, 0.145], ["O", 0.6898, 0.8577, 0.1454], ["O", 0.8715, 0.5778, 0.0213], ["O", 0.9097, 0.7257, 0.2002], ["Si", 0.3511, 0.8624, 0.6502], ["O", 0.3642, 0.2363, 0.4642], ["O", 0.3576, 0.8322, 0.7827], ["Zn", 0.3899, 0.5267, 0.9786], ["O", 0.7046, 0.4413, 0.9877], ["O", 0.252, 0.4642, 0.0054], ["O", 0.7924, 0.2673, 0.394], ["O", 0.2339, 0.8432, 0.5663], ["Zn", 0.5078, 0.7388, 0.8244], ["O", 0.3315, 0.4224, 0.5543], ["O", 0.3539, 0.4025, 0.306], ["O", 0.163, 0.4892, 0.3271], ["Si", 0.2929, 0.9386, 0.283], ["O", 0.815, 0.0536, 0.2027], ["O", 0.8987, 0.7641, 0.4235], ["Si", 0.9487, 0.0489, 0.2042], ["O", 0.8286, 0.6036, 0.5995], ["O", 0.8317, 0.1414, 0.7637], ["O", 0.4635, 0.2907, 0.6649], ["Zn", 0.9401, 0.3818, 0.6876], ["O", 0.9996, 0.3717, 0.2478], ["Zn", 0.7354, 0.1644, 0.2965], ["Zn", 0.1147, 0.8521, 0.1042], ["O", 0.9373, 0.5177, 0.7657], ["O", 0.2417, 0.7471, 0.0501], ["O", 0.8265, 0.7763, 0.9961], ["O", 0.703, 0.4439, 0.4987]]}, "run_times": ["r²SCAN and HSE06 on the channel's crystal in our DFT code (8 atoms): 8 s on 16 vCPUs (Intel Xeon).", "melt, quench and vibrations of the glass with PET-MAD, 6 runs (122 atoms): 2,697 to 2,878 s each on 4 vCPUs (AMD EPYC).", "r²SCAN relaxation of the glass in our DFT code, 6 runs (122 atoms): 126 to 571 s each on 16 vCPUs (AMD EPYC).", "levels of the glass in our DFT code, once with HSE06 and twice with dielectric-dependent PBE0, 6 runs (122 atoms): 327 to 567 s each on 16 vCPUs (AMD EPYC, Intel Xeon).", "melt and quench of the insulator on the channel with PET-MAD, 10 runs (297 atoms): 1,307 to 3,585 s each on 16 vCPUs (AMD EPYC).", "r²SCAN relaxation of the stack in our DFT code, 10 runs (393 atoms): 208 to 593 s each on 16 vCPUs (Intel Xeon)."]}